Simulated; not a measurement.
{"formula": "NiGeF6", "space_group": "R-3", "property": "effective masses", "method": {"name": "r²SCAN+U without spin–orbit coupling or phonons, as the bare bands' conductivity masses, averaged over each edge's carriers at 300 K", "program": "The DFT code and BoltzTraP2 26.3.1"}, "notes": ["A carrier's mass is the harmonic mean over directions.", "The distance to the next band is the least at one k-point, among the states within 0.1 eV of the edge.", "The moments are held in their order, which a real crystal may have lost at 300 K. Another order, even of nearly the same energy, can halve or double a heavy mass.", "Values are capped at 50 mₑ. A heavier mass is only rough, and the interpolation's noise can make it far too light.", "These masses can depend strongly on the U, and with the same U two codes differed by a quarter in one of our tests. Real carriers in such a crystal may hop as small polarons, which are left out.", "The remaining notes are on the crystal's structure and ground state.", "In our tests on five chlorides and bromides, the gap in r²SCAN with a U was up to 1.5 eV too narrow. We have tested no fluoride, whose gap may be several eV too narrow.", "r²SCAN+U can choose the wrong magnetic order, or give one to a crystal that really has none."], "caution": "Some of these results are doubtful; see the notes after them.", "values": {"electron_mass_mₑ": 9.4, "electron_masses_by_direction_mₑ": {"in the ab plane": 7.0, "along c": 29}, "electron_density_of_states_mass_mₑ": 15, "effective_density_of_conduction_states_at_300_K_per_cm3": 1.4e+21, "distance_to_the_next_conduction_band_of_its_spin_eV": 0.05, "hole_mass_mₑ": 32, "hole_masses_by_direction_mₑ": {"in the ab plane": 26, "along c": "over 50"}, "hole_density_of_states_mass_mₑ": 26, "effective_density_of_valence_states_at_300_K_per_cm3": 3.3e+21, "distance_to_the_next_valence_band_of_its_spin_eV": 0.02}, "structure": {"cell": {"a": 4.914, "c": 13.203}, "sites": [["Ni", "3a", 0, 0, 0], ["Ge", "3b", 0, 0, 0.5], ["F", "18f", 0.0212, 0.382, 0.2454]], "relaxed_in": "r²SCAN+U (U = 2.4 eV on Ni)", "starting_structure": "a calculated one, made by putting other elements into a structure from the Materials Project or the Crystallography Open Database and relaxing it with the learned potential PET-OMat"}, "ground_state": {"method": "r²SCAN+U", "program": "dft", "energy_above_hull_meV_per_atom": 0, "magnetic_order": "antiferromagnetic"}, "notes_on_the_results": {"notes": ["Holes: 25.9 mₑ in the ab plane and 64 along c, with a harmonic mean of 32.3. Their density-of-states mass, with all bands and valleys, is 25.9 mₑ. At the edge's own wavevector, the next band of its spin lies 0.06 eV lower. Among the states within 0.1 eV of the edge, that vertical distance falls to about 0.02 eV.", "The magnetic cell is twice as large as the crystal's primitive cell. That folds the bands, so the next band can be the same one, brought from another wavevector."], "on_the_method": {"known_error": "We have no test on magnets or on bands as narrow as its electrons' and holes', whose masses depend strongly on the functional and the U, and whose real carriers often hop as small polarons."}}, "run_times": {"this_property": ["r²SCAN+U single point with band energies, 5 runs (16 atoms, 256 k-points, spin-polarised): from 10 s (bands at 58 k-points) to 31 s (bands at 320 k-points) on 16 vCPUs, summing to 1.9 min.", "BoltzTraP2, band interpolation and Boltzmann transport (16 atoms, 16 bands, 317 irreducible k-points): 17 s on 4 vCPUs (Intel Xeon).", "Together these used 32 vCPU-minutes."]}}